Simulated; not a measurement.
{"formula": "MgWO4", "space_group": "Pbcn", "property": "lattice thermal conductivity", "of": {"temperature_K": 300}, "method": {"name": "the phonons' Boltzmann equation with three-phonon, four-phonon and isotope scattering, and wave-like tunnelling between branches, on forces from r²SCAN", "program": "The DFT code, phono3py 4.13 and FourPhonon 1.3, with our own scripts for the force constants", "known_error": "In our test of r²SCAN near 300 K on 44 crystals that are bonded in three dimensions, it lay typically 13% above single crystals' measured values and 50% above polycrystals', and one in ten was off by a factor of 2."}, "notes": ["The crystal is taken as perfectly ordered, and any mixing of its elements on one kind of site, as in a solid solution, would usually lower the conductivity, and greatly if their masses differ widely.", "The conductivity is a mean over directions, for the perfect lattice as it is at 0 K, whether or not that survives to this temperature.", "The force constants were fitted to the forces in 58 randomly displaced supercells, with Born charges found by perturbation theory with r²SCAN.", "The strongest bonds set the cubic forces' share, which says little of a loosely held atom.", "The carriers' medians are weighted by the heat that each mode carries, and that of the free path needn't be the product of the other two. These medians follow whichever modes still carry the heat, so more scattering can raise them.", "Branches are counted from the lowest at each wavevector.", "The phonons' mesh has 315 wavevectors, and a listed mode's share of the heat is that of all its equivalent wavevectors together. The modes nearest Γ also stand for the longer waves that the mesh misses, so their shares, and those of the lowest frequencies, depend on the mesh.", "Tunnelling between branches is in the conductivity, and is left out of the shares of the heat and of the medians.", "An element's sites are numbered in the order in which the structure lists them.", "Wavevectors q are in the reciprocal axes of the conventional cell.", "The values leave out spin–orbit coupling.", "The remaining notes are on the crystal's structure and ground state.", "In a wide-gap oxide of Ti, V, Nb, Ta, Mo or W, the gap in r²SCAN is typically 0 to 15% below the measured edge of absorption, by our tests."], "caution": "The crystal's structure or ground state is in some doubt; see the notes after the results.", "values": {"conductivity_W_per_m_K": 5.6, "conductivity_by_axis_W_per_m_K": {"a": 5.8, "b": 5.3, "c": 5.7}, "isotopically_pure_conductivity_W_per_m_K": 5.7, "conductivity_in_100_nm_grains_W_per_m_K": 4.0, "conductivity_by_axis_within_one_100_nm_grain_W_per_m_K": {"a": 4.3, "b": 3.9, "c": 3.9}, "frequency_below_which_heat_is_carried_in_100_nm_grains_cm-1": {"50%": 85, "90%": 269}, "percent_of_heat_by_the_lowest_three_branches_in_100_nm_grains": 54, "lattice_thermal_diffusivity_mm2_per_s": 2.1, "isochoric_heat_capacity_MJ_per_m3_K": 2.7, "heat_carriers": {"median_free_path_nm": 25, "median_speed_km_per_s": 2.9, "median_lifetime_ps": 8.0, "percent_of_heat_capacity_that_carries_half_the_heat": 1.1}, "frequency_below_which_heat_is_carried_cm-1": {"50%": 67, "90%": 226}, "percent_of_heat_by_frequency_cm-1": {"0 to 50": 34, "50 to 100": 39, "100 to 150": 12, "150 to 200": 3, "200 to 250": 3, "250 to 300": 3, "300 to 350": 1, "over 350": 5}, "percent_of_heat_by_branch": {"1": 25, "2": 22, "3": 18, "4": 6, "5": 6, "6": 3, "7 to 72": 20}, "modes_that_carry_the_most_heat": [{"branch": 3, "at": "q = (0, 0, 1/5)", "equivalent_wavevectors": 2, "frequency_cm-1": 41, "speed_km_per_s": 5.8, "lifetime_ps": 44, "percent_of_heat": 4.3}, {"branch": 1, "at": "q = (1/9, 1/7, 0)", "equivalent_wavevectors": 4, "frequency_cm-1": 34, "speed_km_per_s": 2.9, "lifetime_ps": 76, "percent_of_heat": 3.9}, {"branch": 2, "at": "q = (1/9, 0, 1/5)", "equivalent_wavevectors": 4, "frequency_cm-1": 32, "speed_km_per_s": 3.0, "lifetime_ps": 62, "percent_of_heat": 3.4}, {"branch": 1, "at": "q = (1/9, 1/7, 1/5)", "equivalent_wavevectors": 8, "frequency_cm-1": 40, "speed_km_per_s": 3.0, "lifetime_ps": 33, "percent_of_heat": 3.1}, {"branch": 3, "at": "q = (1/9, 0, 0)", "equivalent_wavevectors": 2, "frequency_cm-1": 42, "speed_km_per_s": 5.1, "lifetime_ps": 25, "percent_of_heat": 2.4}, {"branch": 3, "at": "q = (0, 1/7, 0)", "equivalent_wavevectors": 2, "frequency_cm-1": 45, "speed_km_per_s": 5.3, "lifetime_ps": 18, "percent_of_heat": 2.0}, {"branch": 2, "at": "q = (1/9, 1/7, 1/5)", "equivalent_wavevectors": 8, "frequency_cm-1": 43, "speed_km_per_s": 3.3, "lifetime_ps": 14, "percent_of_heat": 1.6}, {"branch": 3, "at": "q = (0, 1/7, 1/5)", "equivalent_wavevectors": 4, "frequency_cm-1": 60, "speed_km_per_s": 5.2, "lifetime_ps": 10, "percent_of_heat": 1.6}], "heat_capacity_weighted_anharmonic_linewidth_percent_of_frequency": 1.9, "cubic_forces_at_classical_thermal_displacements_percent_of_harmonic": 14, "four_phonon_percent_of_heat_carrying_phonons_scattering": 4, "tunnelling_percent_of_conductivity": 7}, "structure": {"cell": {"a": 4.691, "b": 5.733, "c": 9.952}, "sites": [["Mg", "4a", 0, 0, 0], ["W", "4c", 0, 0.3546, 0.25], ["O", "8d", 0.1941, 0.2765, 0.0953], ["O", "8d", 0.2425, 0.0484, 0.3258]], "relaxed_in": "r²SCAN", "starting_structure": "a calculated one from the Alexandria database"}, "ground_state": {"method": "r²SCAN", "program": "dft", "energy_above_hull_meV_per_atom": 49, "magnetic_order": "none"}, "notes_on_the_results": {"notes": ["The conductivity would be 4% higher without four-phonon scattering, and unchanged in the relaxation-time approximation.", "Our own correction for the longest sound waves, which phono3py's mesh samples poorly, gives 13% of the conductivity.", "The grains' walls are taken to scatter every phonon. The conductivity in grains includes 0.41 W/(m K) of tunnelling, which was calculated again with the walls' scattering added to the modes' widths. The values by axis within one grain include tunnelling.", "Tunnelling isn't calculated again for the mean values without four-phonon scattering and with one isotope of each element, but is held at 0.40 W/(m K).", "By the fitted force constants, the lowest optical mode at Γ is 78 cm⁻¹, moving the atoms mostly along b, with 83% of its kinetic energy on W and 17% on O (11% on O2); and the lowest mode of the waves that double the cell, at q = (0, 0, 1/2), is 52 cm⁻¹, moving the atoms mostly along b, with 73% of its kinetic energy on W and 21% on O (11% on O2). A mode can be low because its atoms are heavy, so these shares needn't show which atom is held most loosely.", "A separate calculation of its harmonic spectrum, by frozen waves, found no imaginary mode at its own wavevectors.", "The remaining notes are on the crystal's structure and ground state.", "The crystal lies 49 meV per atom above another structure of this formula, a measured one (COD 9013903) in space group P2/c."]}, "run_times": {"this_property": ["Drawing of randomly displaced supercells: 3 s on 4 vCPUs (AMD EPYC).", "r²SCAN single point, 62 runs: from 9 s (120 atoms, 2 k-points) to 25 s (96 atoms, 2×2×2 k-mesh) on 16 vCPUs, summing to 16 min.", "r²SCAN DFPT permittivity and Born charges with their ground state (24 atoms, 36 k-points, further k-points of its own for the field's response): 17 s on 16 vCPUs (AMD EPYC).", "phono3py and FourPhonon, phonon Boltzmann transport with three-phonon scattering and randomly sampled four-phonon processes, after a fit of force constants to given forces (24 atoms, 315 three-phonon q-points): 4.6 min on 16 vCPUs (AMD EPYC).", "Together these used 5.5 vCPU-hours."]}}